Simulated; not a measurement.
{"material": "amorphous Si₀.₆Nb₀.₄O₂.₂ on 4H-SiC", "family": "amorphous insulators on GaN and silicon carbide", "design": {"channel": "4H-SiC", "host": "Si", "guest": "Nb", "share": 0.4, "nitrogen": 0}, "what": "one periodic stack of amorphous Si₀.₆Nb₀.₄O₂.₂ and 4H-SiC(0001), with two interfaces", "formula": "Nb12C120H24O78Si138", "method": "Quenched from the melt with the learned potential PET-MAD, and partly relaxed in r²SCAN with the channel's inner planes held. The barriers use this stack's line-up, HSE06 edges for the channel, and dielectric-dependent PBE0 edges for the vibrating glass. The channel is two mirrored halves, whose backs are capped with hydrogen and face each other across a gap.", "check_against_measurements": {"summary": "Barriers for holes were compared with 18 photoemission values from three groups, mostly of simple oxides on GaN. A change of insulator within one group's values was 0.63 eV off, against 1.03 eV for predicting no change, but among the metal oxides alone it was hardly better than predicting no change. Barriers for electrons failed the same check (1.6 eV off, no better than no change), and oxynitrides, the interface's own dipole and the other properties are unchecked.", "properties": {"barrier for holes": {"bar": "missed, with an error in a change of 0.63 eV, where 0.5 was allowed and predicting no change gives 1.03", "least_change_taken_as_resolved": "0.65 eV"}}, "failed": {"barrier for electrons": "an error in a change of 1.63 eV, against a bar of 0.50 and 1.60 for predicting no change"}}, "known_limit": "Against 12 measured cases on GaN and SiC, ten of this method's conduction edges were within about 0.8 eV, as often high as low. MgO's was about 3 eV too low, and that of an oxide of Al and Ti 1.5 eV too high. So a change in the barrier for electrons between insulators was no better than predicting none.", "caveats": ["By our own rule, a cell is partly crystallised if its cations' strongest Bragg peak is over half a perfect crystal's. Glassy ones have 0.15 to 0.4 of it, and some lie between.", "The hybrid's gaps of these glasses can miss those of real films by about 2 eV either way. Silica's is 9.9 eV against a measured 8.9 (Afanas'ev and Stesmans, 2000), and MgO's barriers on GaN are 2.3 eV for holes and 0.1 for electrons, against a measured 1.2 and 2.8 (Supardan and colleagues, 2019)."], "against_photoemission": "This very pair wasn't compared. In the check's SiO₂ on 4H-SiC, the insulator's conduction edge over the channel's valence edge is 0.13 eV above one group's measured value, and the barrier for holes is 0.88 eV above one group's measured value. This design may miss by another amount.", "quench_ps": 13.8, "partly_crystallised": false, "strongest_bragg_peak_of_the_cations": 0.249, "barriers_ev": {"electrons": 0.752, "holes": 2.777}, "r2scan_gap_at_one_k_point_ev": 2.397, "largest_force_left_ev_angstrom": 0.137, "structure_from_learned_potential": {"lattice_angstrom": [[9.228, 5.328, 0.0], [-9.228, 5.328, 0.0], [0.0, 0.0, 45.069]], "sites_fractional": [["Si", 0.0061, 0.5051, 0.608], ["Si", 0.1658, 0.8365, 0.6085], ["Si", 0.9996, 0.0071, 0.6102], ["Si", 0.1648, 0.3344, 0.6083], ["Si", 0.3351, 0.6739, 0.6062], ["Si", 0.3381, 0.1749, 0.6096], ["Si", 0.4977, 0.5061, 0.6064], ["Si", 0.6647, 0.8382, 0.6065], ["Si", 0.5004, 0.0039, 0.6059], ["Si", 0.6644, 0.3295, 0.6085], ["Si", 0.8209, 0.6632, 0.6114], ["Si", 0.8376, 0.1722, 0.6081], ["C", 0.1687, 0.6726, 0.5933], ["C", 0.3322, 0.0046, 0.5948], ["C", 0.1691, 0.1692, 0.5948], ["C", 0.3302, 0.504, 0.5943], ["C", 0.4989, 0.8364, 0.5924], ["C", 0.5021, 0.3389, 0.5941], ["C", 0.6657, 0.6713, 0.5936], ["C", 0.8335, 0.003, 0.5942], ["C", 0.6683, 0.1681, 0.5935], ["C", 0.8333, 0.5016, 0.5968], ["C", 0.9946, 0.8332, 0.5975], ["C", 0.0019, 0.3385, 0.5935], ["Si", 0.1672, 0.6676, 0.5517], ["Si", 0.3326, 0.001, 0.5524], ["Si", 0.1671, 0.1668, 0.5528], ["Si", 0.3322, 0.5005, 0.552], ["Si", 0.4996, 0.8335, 0.5512], ["Si", 0.5002, 0.334, 0.5523], ["Si", 0.6674, 0.6677, 0.552], ["Si", 0.8337, 0.0006, 0.5524], ["Si", 0.6673, 0.1671, 0.5519], ["Si", 0.8332, 0.5004, 0.5532], ["Si", 0.9983, 0.833, 0.5536], ["Si", 0.0002, 0.3341, 0.5521], ["C", 0.1667, 0.5, 0.5383], ["C", 0.3333, 0.8333, 0.5383], ["C", 0.1667, 1.0, 0.5383], ["C", 0.3333, 0.3333, 0.5383], ["C", 0.5, 0.6667, 0.5383], ["C", 0.5, 0.1667, 0.5383], ["C", 0.6667, 0.5, 0.5383], ["C", 0.8333, 0.8333, 0.5383], ["C", 0.6667, 1.0, 0.5383], ["C", 0.8333, 0.3333, 0.5383], ["C", 0.0, 0.6667, 0.5383], ["C", 0.0, 0.1667, 0.5383], ["Si", 0.1667, 0.5, 0.4963], ["Si", 0.3333, 0.8333, 0.4963], ["Si", 0.1667, 1.0, 0.4963], ["Si", 0.3333, 0.3333, 0.4963], ["Si", 0.5, 0.6667, 0.4963], ["Si", 0.5, 0.1667, 0.4963], ["Si", 0.6667, 0.5, 0.4963], ["Si", 0.8333, 0.8333, 0.4963], ["Si", 0.6667, 1.0, 0.4963], ["Si", 0.8333, 0.3333, 0.4963], ["Si", 0.0, 0.6667, 0.4963], ["Si", 0.0, 0.1667, 0.4963], ["C", 0.1667, 0.6667, 0.4823], ["C", 0.3333, 0.0, 0.4823], ["C", 0.1667, 0.1667, 0.4823], ["C", 0.3333, 0.5, 0.4823], ["C", 0.5, 0.8333, 0.4823], ["C", 0.5, 0.3333, 0.4823], ["C", 0.6667, 0.6667, 0.4823], ["C", 0.8333, 0.0, 0.4823], ["C", 0.6667, 0.1667, 0.4823], ["C", 0.8333, 0.5, 0.4823], ["C", 0.0, 0.8333, 0.4823], ["C", 0.0, 0.3333, 0.4823], ["Si", 0.1667, 0.6667, 0.4404], ["Si", 0.3333, 0.0, 0.4404], ["Si", 0.1667, 0.1667, 0.4404], ["Si", 0.3333, 0.5, 0.4404], ["Si", 0.5, 0.8333, 0.4404], ["Si", 0.5, 0.3333, 0.4404], ["Si", 0.6667, 0.6667, 0.4404], ["Si", 0.8333, 0.0, 0.4404], ["Si", 0.6667, 0.1667, 0.4404], ["Si", 0.8333, 0.5, 0.4404], ["Si", 0.0, 0.8333, 0.4404], ["Si", 0.0, 0.3333, 0.4404], ["C", 1.0, 0.5, 0.4266], ["C", 0.1667, 0.8333, 0.4266], ["C", 0.0, 0.0, 0.4266], ["C", 0.1667, 0.3333, 0.4266], ["C", 0.3333, 0.6667, 0.4266], ["C", 0.3333, 0.1667, 0.4266], ["C", 0.5, 0.5, 0.4266], ["C", 0.6667, 0.8333, 0.4266], ["C", 0.5, 1.0, 0.4266], ["C", 0.6667, 0.3333, 0.4266], ["C", 0.8333, 0.6667, 0.4266], ["C", 0.8333, 0.1667, 0.4266], ["Si", 1.0, 0.5, 0.3846], ["Si", 0.1667, 0.8333, 0.3846], ["Si", 0.0, 0.0, 0.3846], ["Si", 0.1667, 0.3333, 0.3846], ["Si", 0.3333, 0.6667, 0.3846], ["Si", 0.3333, 0.1667, 0.3846], ["Si", 0.5, 0.5, 0.3846], ["Si", 0.6667, 0.8333, 0.3846], ["Si", 0.5, 1.0, 0.3846], ["Si", 0.6667, 0.3333, 0.3846], ["Si", 0.8333, 0.6667, 0.3846], ["Si", 0.8333, 0.1667, 0.3846], ["C", 0.1667, 0.6667, 0.3706], ["C", 0.3333, 0.0, 0.3706], ["C", 0.1667, 0.1667, 0.3706], ["C", 0.3333, 0.5, 0.3706], ["C", 0.5, 0.8333, 0.3706], ["C", 0.5, 0.3333, 0.3706], ["C", 0.6667, 0.6667, 0.3706], ["C", 0.8333, 0.0, 0.3706], ["C", 0.6667, 0.1667, 0.3706], ["C", 0.8333, 0.5, 0.3706], ["C", 0.0, 0.8333, 0.3706], ["C", 0.0, 0.3333, 0.3706], ["H", 0.1667, 0.6667, 0.3469], ["H", 0.3333, 0.0, 0.3469], ["H", 0.1667, 0.1667, 0.3469], ["H", 0.3333, 0.5, 0.3469], ["H", 0.5, 0.8333, 0.3469], ["H", 0.5, 0.3333, 0.3469], ["H", 0.6667, 0.6667, 0.3469], ["H", 0.8333, 0.0, 0.3469], ["H", 0.6667, 0.1667, 0.3469], ["H", 0.8333, 0.5, 0.3469], ["H", 0.0, 0.8333, 0.3469], ["H", 0.0, 0.3333, 0.3469], ["Si", 0.0014, 0.5005, 0.0011], ["Si", 0.1706, 0.8378, 0.9994], ["Si", 0.0053, 0.0086, 0.9994], ["Si", 0.1686, 0.3367, 0.0022], ["Si", 0.3279, 0.6661, 0.9991], ["Si", 0.332, 0.1686, 0.9998], ["Si", 0.5005, 0.5053, 0.9991], ["Si", 0.6675, 0.8294, 0.9978], ["Si", 0.4991, 0.0022, 0.9996], ["Si", 0.6681, 0.3364, 0.9999], ["Si", 0.8426, 0.6722, 0.0014], ["Si", 0.8295, 0.166, 0.9989], ["C", 0.1659, 0.6697, 0.0143], ["C", 0.3345, 0.0037, 0.0138], ["C", 0.1692, 0.1701, 0.0153], ["C", 0.335, 0.5045, 0.0142], ["C", 0.5004, 0.8333, 0.0119], ["C", 0.4998, 0.3365, 0.0124], ["C", 0.6699, 0.6673, 0.0136], ["C", 0.8326, 0.9995, 0.012], ["C", 0.6657, 0.1681, 0.014], ["C", 0.8346, 0.5009, 0.0142], ["C", 0.0063, 0.842, 0.0139], ["C", 0.9979, 0.3316, 0.014], ["Si", 0.1667, 0.6675, 0.0559], ["Si", 0.3333, 0.0007, 0.0558], ["Si", 0.1671, 0.1667, 0.0564], ["Si", 0.3339, 0.5012, 0.056], ["Si", 0.5002, 0.8332, 0.0549], ["Si", 0.4997, 0.3338, 0.0553], ["Si", 0.667, 0.6669, 0.0556], ["Si", 0.8329, 0.9996, 0.055], ["Si", 0.6665, 0.1668, 0.0557], ["Si", 0.8334, 0.4999, 0.056], ["Si", 0.0016, 0.8355, 0.0558], ["Si", 0.9991, 0.3326, 0.0559], ["C", 0.1667, 0.5, 0.0697], ["C", 0.3333, 0.8333, 0.0697], ["C", 0.1667, 1.0, 0.0697], ["C", 0.3333, 0.3333, 0.0697], ["C", 0.5, 0.6667, 0.0697], ["C", 0.5, 0.1667, 0.0697], ["C", 0.6667, 0.5, 0.0697], ["C", 0.8333, 0.8333, 0.0697], ["C", 0.6667, 1.0, 0.0697], ["C", 0.8333, 0.3333, 0.0697], ["C", 0.0, 0.6667, 0.0697], ["C", 0.0, 0.1667, 0.0697], ["Si", 0.1667, 0.5, 0.1117], ["Si", 0.3333, 0.8333, 0.1117], ["Si", 0.1667, 1.0, 0.1117], ["Si", 0.3333, 0.3333, 0.1117], ["Si", 0.5, 0.6667, 0.1117], ["Si", 0.5, 0.1667, 0.1117], ["Si", 0.6667, 0.5, 0.1117], ["Si", 0.8333, 0.8333, 0.1117], ["Si", 0.6667, 1.0, 0.1117], ["Si", 0.8333, 0.3333, 0.1117], ["Si", 0.0, 0.6667, 0.1117], ["Si", 0.0, 0.1667, 0.1117], ["C", 0.1667, 0.6667, 0.1257], ["C", 0.3333, 0.0, 0.1257], ["C", 0.1667, 0.1667, 0.1257], ["C", 0.3333, 0.5, 0.1257], ["C", 0.5, 0.8333, 0.1257], ["C", 0.5, 0.3333, 0.1257], ["C", 0.6667, 0.6667, 0.1257], ["C", 0.8333, 0.0, 0.1257], ["C", 0.6667, 0.1667, 0.1257], ["C", 0.8333, 0.5, 0.1257], ["C", 0.0, 0.8333, 0.1257], ["C", 0.0, 0.3333, 0.1257], ["Si", 0.1667, 0.6667, 0.1676], ["Si", 0.3333, 0.0, 0.1676], ["Si", 0.1667, 0.1667, 0.1676], ["Si", 0.3333, 0.5, 0.1676], ["Si", 0.5, 0.8333, 0.1676], ["Si", 0.5, 0.3333, 0.1676], ["Si", 0.6667, 0.6667, 0.1676], ["Si", 0.8333, 0.0, 0.1676], ["Si", 0.6667, 0.1667, 0.1676], ["Si", 0.8333, 0.5, 0.1676], ["Si", 0.0, 0.8333, 0.1676], ["Si", 0.0, 0.3333, 0.1676], ["C", 1.0, 0.5, 0.1814], ["C", 0.1667, 0.8333, 0.1814], ["C", 0.0, 0.0, 0.1814], ["C", 0.1667, 0.3333, 0.1814], ["C", 0.3333, 0.6667, 0.1814], ["C", 0.3333, 0.1667, 0.1814], ["C", 0.5, 0.5, 0.1814], ["C", 0.6667, 0.8333, 0.1814], ["C", 0.5, 1.0, 0.1814], ["C", 0.6667, 0.3333, 0.1814], ["C", 0.8333, 0.6667, 0.1814], ["C", 0.8333, 0.1667, 0.1814], ["Si", 1.0, 0.5, 0.2235], ["Si", 0.1667, 0.8333, 0.2235], ["Si", 0.0, 0.0, 0.2235], ["Si", 0.1667, 0.3333, 0.2235], ["Si", 0.3333, 0.6667, 0.2235], ["Si", 0.3333, 0.1667, 0.2235], ["Si", 0.5, 0.5, 0.2235], ["Si", 0.6667, 0.8333, 0.2235], ["Si", 0.5, 1.0, 0.2235], ["Si", 0.6667, 0.3333, 0.2235], ["Si", 0.8333, 0.6667, 0.2235], ["Si", 0.8333, 0.1667, 0.2235], ["C", 0.1667, 0.6667, 0.2375], ["C", 0.3333, 0.0, 0.2375], ["C", 0.1667, 0.1667, 0.2375], ["C", 0.3333, 0.5, 0.2375], ["C", 0.5, 0.8333, 0.2375], ["C", 0.5, 0.3333, 0.2375], ["C", 0.6667, 0.6667, 0.2375], ["C", 0.8333, 0.0, 0.2375], ["C", 0.6667, 0.1667, 0.2375], ["C", 0.8333, 0.5, 0.2375], ["C", 0.0, 0.8333, 0.2375], ["C", 0.0, 0.3333, 0.2375], ["H", 0.1667, 0.6667, 0.2612], ["H", 0.3333, 0.0, 0.2612], ["H", 0.1667, 0.1667, 0.2612], ["H", 0.3333, 0.5, 0.2612], ["H", 0.5, 0.8333, 0.2612], ["H", 0.5, 0.3333, 0.2612], ["H", 0.6667, 0.6667, 0.2612], ["H", 0.8333, 0.0, 0.2612], ["H", 0.6667, 0.1667, 0.2612], ["H", 0.8333, 0.5, 0.2612], ["H", 0.0, 0.8333, 0.2612], ["H", 0.0, 0.3333, 0.2612], ["O", 0.9131, 0.4915, 0.7303], ["O", 0.6127, 0.9409, 0.8153], ["Nb", 0.4653, 0.137, 0.7382], ["Si", 0.6895, 0.0009, 0.7138], ["O", 0.1443, 0.6878, 0.7551], ["Nb", 0.3339, 0.9603, 0.9295], ["O", 0.5195, 0.6835, 0.9119], ["O", 0.7025, 0.6925, 0.8699], ["O", 0.314, 0.5567, 0.7326], ["O", 0.1934, 0.1238, 0.828], ["O", 0.816, 0.749, 0.819], ["Si", 0.5134, 0.8622, 0.6586], ["O", 0.5448, 0.9048, 0.6926], ["O", 0.86, 0.1849, 0.6433], ["O", 0.8344, 0.0993, 0.6957], ["O", 0.8318, 0.1474, 0.7837], ["O", 0.1569, 0.3256, 0.6439], ["O", 0.5688, 0.4132, 0.683], ["O", 0.3889, 0.9624, 0.839], ["Si", 0.2741, 0.8246, 0.773], ["O", 0.3831, 0.9354, 0.7476], ["O", 0.7097, 0.6119, 0.925], ["O", 0.2975, 0.7867, 0.9146], ["O", 0.0461, 0.5321, 0.6438], ["O", 0.7364, 0.2081, 0.8342], ["Nb", 0.0082, 0.1893, 0.672], ["O", 0.805, 0.3835, 0.79], ["Nb", 0.1411, 0.515, 0.7244], ["Si", 0.7668, 0.0894, 0.818], ["Si", 0.0603, 0.1561, 0.8415], ["O", 0.9431, 0.8544, 0.917], ["O", 0.0354, 0.0445, 0.8712], ["O", 0.1695, 0.8175, 0.645], ["Nb", 0.5058, 0.6411, 0.8697], ["O", 0.1027, 0.1255, 0.7002], ["O", 0.0764, 0.9051, 0.734], ["O", 0.8593, 0.6691, 0.7719], ["Si", 0.8834, 0.6945, 0.9311], ["Si", 0.0123, 0.223, 0.7778], ["O", 0.4991, 0.5222, 0.9628], ["O", 0.1656, 0.6719, 0.6948], ["O", 0.0761, 0.3712, 0.6954], ["Si", 0.0476, 0.9227, 0.8882], ["O", 0.21, 0.9805, 0.9022], ["Nb", 0.962, 0.7, 0.7402], ["Nb", 0.6893, 0.2056, 0.9364], ["O", 0.4322, 0.7582, 0.8558], ["O", 0.4921, 0.5232, 0.642], ["Si", 0.1741, 0.1909, 0.9503], ["O", 0.5001, 0.9898, 0.6422], ["Si", 0.1995, 0.358, 0.8924], ["O", 0.3433, 0.7094, 0.6467], ["O", 0.5102, 0.0998, 0.9126], ["O", 0.0473, 0.1188, 0.7578], ["Si", 0.1277, 0.0769, 0.7323], ["Si", 0.6174, 0.5666, 0.6669], ["Nb", 0.6509, 0.6279, 0.7948], ["O", 0.7908, 0.5197, 0.8486], ["Si", 0.6754, 0.7165, 0.7234], ["O", 0.0315, 0.0446, 0.9632], ["Nb", 0.6784, 0.3482, 0.827], ["O", 0.0207, 0.3521, 0.7559], ["O", 0.3654, 0.4506, 0.8787], ["O", 0.1902, 0.2359, 0.9158], ["O", 0.7717, 0.6379, 0.6473], ["O", 0.8041, 0.3022, 0.9082], ["O", 0.1898, 0.8446, 0.9629], ["O", 0.0127, 0.4985, 0.9651], ["O", 0.7135, 0.8807, 0.7305], ["O", 0.4781, 0.1459, 0.695], ["O", 0.989, 0.6342, 0.9195], ["Nb", 0.1459, 0.6055, 0.934], ["O", 0.1627, 0.4725, 0.9096], ["O", 0.4923, 0.012, 0.9634], ["O", 0.3026, 0.1607, 0.7388], ["O", 0.3513, 0.7715, 0.7974], ["O", 0.8138, 0.6955, 0.7156], ["O", 0.1773, 0.3291, 0.9662], ["O", 0.6104, 0.4442, 0.7984], ["O", 0.0905, 0.2643, 0.8089], ["O", 0.8095, 0.1617, 0.9628], ["O", 0.6655, 0.8033, 0.9614], ["O", 0.6727, 0.3367, 0.9633], ["O", 0.1019, 0.296, 0.8635], ["Si", 0.8332, 0.6914, 0.8512], ["Si", 0.5103, 0.2554, 0.6675], ["O", 0.5922, 0.6634, 0.6916], ["O", 0.6347, 0.8349, 0.6427], ["O", 0.9924, 0.7839, 0.8652], ["O", 0.8801, 0.6889, 0.9667], ["Si", 0.1699, 0.6786, 0.6599], ["Nb", 0.8022, 0.3186, 0.7533], ["Nb", 0.3363, 0.0822, 0.8168], ["O", 0.5995, 0.6371, 0.7545], ["O", 0.5233, 0.6184, 0.8239], ["O", 0.2144, 0.9154, 0.7917], ["O", 0.6328, 0.324, 0.7423], ["Si", 0.4455, 0.8561, 0.8268], ["O", 0.6446, 0.2977, 0.6441], ["O", 0.3657, 0.1907, 0.6458], ["O", 0.999, 0.031, 0.6456], ["Si", 0.5982, 0.657, 0.9401], ["O", 0.6672, 0.1125, 0.7352], ["O", 0.4706, 0.1588, 0.7857], ["O", 0.3098, 0.166, 0.9623], ["O", 0.8821, 0.0604, 0.8342], ["O", 0.4948, 0.2501, 0.8417], ["O", 0.3004, 0.6505, 0.9632]]}, "structure_after_r2scan": {"lattice_angstrom": [[9.228, 5.328, 0.0], [-9.228, 5.328, 0.0], [0.0, 0.0, 45.069]], "sites_fractional": [["Si", 0.0049, 0.5008, 0.6078], ["Si", 0.1649, 0.832, 0.6088], ["Si", 0.9988, 0.0017, 0.6097], ["Si", 0.1641, 0.3297, 0.6084], ["Si", 0.3343, 0.6693, 0.6058], ["Si", 0.3377, 0.1704, 0.6095], ["Si", 0.4972, 0.5014, 0.6065], ["Si", 0.6643, 0.8338, 0.6064], ["Si", 0.5003, 0.9997, 0.6063], ["Si", 0.6642, 0.3257, 0.6082], ["Si", 0.8202, 0.6587, 0.6112], ["Si", 0.8368, 0.168, 0.6082], ["C", 0.1681, 0.6689, 0.5933], ["C", 0.3317, 0.0003, 0.5951], ["C", 0.1688, 0.1652, 0.5948], ["C", 0.3297, 0.4997, 0.5944], ["C", 0.4984, 0.8328, 0.5924], ["C", 0.5015, 0.3351, 0.5941], ["C", 0.665, 0.6673, 0.5936], ["C", 0.8326, 0.9991, 0.5941], ["C", 0.6679, 0.1643, 0.5935], ["C", 0.8329, 0.498, 0.5966], ["C", 0.9943, 0.829, 0.5975], ["C", 0.0011, 0.3346, 0.5936], ["Si", 0.1671, 0.6671, 0.5517], ["Si", 0.3325, 0.0002, 0.5526], ["Si", 0.1672, 0.1661, 0.5528], ["Si", 0.332, 0.4997, 0.5521], ["Si", 0.4996, 0.8331, 0.5512], ["Si", 0.5001, 0.3334, 0.5523], ["Si", 0.6672, 0.6671, 0.552], ["Si", 0.8334, 0.9999, 0.5524], ["Si", 0.6673, 0.1663, 0.552], ["Si", 0.833, 0.4997, 0.5531], ["Si", 0.9983, 0.8322, 0.5535], ["Si", 0.0001, 0.3335, 0.5522], ["C", 0.1667, 0.5, 0.5383], ["C", 0.3333, 0.8333, 0.5383], ["C", 0.1667, 1.0, 0.5383], ["C", 0.3333, 0.3333, 0.5383], ["C", 0.5, 0.6667, 0.5383], ["C", 0.5, 0.1667, 0.5383], ["C", 0.6667, 0.5, 0.5383], ["C", 0.8333, 0.8333, 0.5383], ["C", 0.6667, 1.0, 0.5383], ["C", 0.8333, 0.3333, 0.5383], ["C", 0.0, 0.6667, 0.5383], ["C", 0.0, 0.1667, 0.5383], ["Si", 0.1667, 0.5, 0.4963], ["Si", 0.3333, 0.8333, 0.4963], ["Si", 0.1667, 1.0, 0.4963], ["Si", 0.3333, 0.3333, 0.4963], ["Si", 0.5, 0.6667, 0.4963], ["Si", 0.5, 0.1667, 0.4963], ["Si", 0.6667, 0.5, 0.4963], ["Si", 0.8333, 0.8333, 0.4963], ["Si", 0.6667, 1.0, 0.4963], ["Si", 0.8333, 0.3333, 0.4963], ["Si", 0.0, 0.6667, 0.4963], ["Si", 0.0, 0.1667, 0.4963], ["C", 0.1667, 0.6667, 0.4823], ["C", 0.3333, 0.0, 0.4823], ["C", 0.1667, 0.1667, 0.4823], ["C", 0.3333, 0.5, 0.4823], ["C", 0.5, 0.8333, 0.4823], ["C", 0.5, 0.3333, 0.4823], ["C", 0.6667, 0.6667, 0.4823], ["C", 0.8333, 0.0, 0.4823], ["C", 0.6667, 0.1667, 0.4823], ["C", 0.8333, 0.5, 0.4823], ["C", 0.0, 0.8333, 0.4823], ["C", 0.0, 0.3333, 0.4823], ["Si", 0.1667, 0.6667, 0.4404], ["Si", 0.3333, 0.0, 0.4404], ["Si", 0.1667, 0.1667, 0.4404], ["Si", 0.3333, 0.5, 0.4404], ["Si", 0.5, 0.8333, 0.4404], ["Si", 0.5, 0.3333, 0.4404], ["Si", 0.6667, 0.6667, 0.4404], ["Si", 0.8333, 0.0, 0.4404], ["Si", 0.6667, 0.1667, 0.4404], ["Si", 0.8333, 0.5, 0.4404], ["Si", 0.0, 0.8333, 0.4404], ["Si", 0.0, 0.3333, 0.4404], ["C", 1.0, 0.5, 0.4266], ["C", 0.1667, 0.8333, 0.4266], ["C", 0.0, 0.0, 0.4266], ["C", 0.1667, 0.3333, 0.4266], ["C", 0.3333, 0.6667, 0.4266], ["C", 0.3333, 0.1667, 0.4266], ["C", 0.5, 0.5, 0.4266], ["C", 0.6667, 0.8333, 0.4266], ["C", 0.5, 1.0, 0.4266], ["C", 0.6667, 0.3333, 0.4266], ["C", 0.8333, 0.6667, 0.4266], ["C", 0.8333, 0.1667, 0.4266], ["Si", 1.0, 0.5, 0.3846], ["Si", 0.1667, 0.8333, 0.3846], ["Si", 0.0, 0.0, 0.3846], ["Si", 0.1667, 0.3333, 0.3846], ["Si", 0.3333, 0.6667, 0.3846], ["Si", 0.3333, 0.1667, 0.3846], ["Si", 0.5, 0.5, 0.3846], ["Si", 0.6667, 0.8333, 0.3846], ["Si", 0.5, 1.0, 0.3846], ["Si", 0.6667, 0.3333, 0.3846], ["Si", 0.8333, 0.6667, 0.3846], ["Si", 0.8333, 0.1667, 0.3846], ["C", 0.1667, 0.6667, 0.3706], ["C", 0.3333, 0.0, 0.3706], ["C", 0.1667, 0.1667, 0.3706], ["C", 0.3333, 0.5, 0.3706], ["C", 0.5, 0.8333, 0.3706], ["C", 0.5, 0.3333, 0.3706], ["C", 0.6667, 0.6667, 0.3706], ["C", 0.8333, 0.0, 0.3706], ["C", 0.6667, 0.1667, 0.3706], ["C", 0.8333, 0.5, 0.3706], ["C", 0.0, 0.8333, 0.3706], ["C", 0.0, 0.3333, 0.3706], ["H", 0.1667, 0.6667, 0.3469], ["H", 0.3333, 0.0, 0.3469], ["H", 0.1667, 0.1667, 0.3469], ["H", 0.3333, 0.5, 0.3469], ["H", 0.5, 0.8333, 0.3469], ["H", 0.5, 0.3333, 0.3469], ["H", 0.6667, 0.6667, 0.3469], ["H", 0.8333, 0.0, 0.3469], ["H", 0.6667, 0.1667, 0.3469], ["H", 0.8333, 0.5, 0.3469], ["H", 0.0, 0.8333, 0.3469], ["H", 0.0, 0.3333, 0.3469], ["Si", 0.0009, 0.4974, 0.0012], ["Si", 0.1708, 0.8355, 0.9995], ["Si", 0.004, 0.0049, 0.9998], ["Si", 0.1675, 0.3331, 0.0021], ["Si", 0.327, 0.6621, 0.9993], ["Si", 0.3315, 0.1662, 0.0001], ["Si", 0.4998, 0.5021, 0.9994], ["Si", 0.667, 0.8262, 0.9977], ["Si", 0.4988, 0.9995, 0.9999], ["Si", 0.6671, 0.3334, 0.0], ["Si", 0.843, 0.6696, 0.0016], ["Si", 0.8289, 0.1632, 0.9992], ["C", 0.1655, 0.6672, 0.0143], ["C", 0.3344, 0.0016, 0.014], ["C", 0.1682, 0.1673, 0.0155], ["C", 0.3341, 0.501, 0.0142], ["C", 0.4999, 0.8302, 0.0117], ["C", 0.4993, 0.334, 0.0125], ["C", 0.67, 0.6648, 0.0136], ["C", 0.8316, 0.9966, 0.012], ["C", 0.6654, 0.1659, 0.0141], ["C", 0.8342, 0.4984, 0.0142], ["C", 0.006, 0.8395, 0.0141], ["C", 0.9978, 0.3292, 0.0141], ["Si", 0.1665, 0.667, 0.0559], ["Si", 0.3332, 0.0004, 0.0558], ["Si", 0.1669, 0.1663, 0.0564], ["Si", 0.3336, 0.5005, 0.0559], ["Si", 0.5001, 0.8325, 0.0549], ["Si", 0.4996, 0.3334, 0.0554], ["Si", 0.6671, 0.6663, 0.0556], ["Si", 0.8326, 0.9989, 0.055], ["Si", 0.6664, 0.1665, 0.0557], ["Si", 0.8333, 0.4992, 0.056], ["Si", 0.0018, 0.8352, 0.0558], ["Si", 0.999, 0.3321, 0.0559], ["C", 0.1667, 0.5, 0.0697], ["C", 0.3333, 0.8333, 0.0697], ["C", 0.1667, 1.0, 0.0697], ["C", 0.3333, 0.3333, 0.0697], ["C", 0.5, 0.6667, 0.0697], ["C", 0.5, 0.1667, 0.0697], ["C", 0.6667, 0.5, 0.0697], ["C", 0.8333, 0.8333, 0.0697], ["C", 0.6667, 1.0, 0.0697], ["C", 0.8333, 0.3333, 0.0697], ["C", 0.0, 0.6667, 0.0697], ["C", 0.0, 0.1667, 0.0697], ["Si", 0.1667, 0.5, 0.1117], ["Si", 0.3333, 0.8333, 0.1117], ["Si", 0.1667, 1.0, 0.1117], ["Si", 0.3333, 0.3333, 0.1117], ["Si", 0.5, 0.6667, 0.1117], ["Si", 0.5, 0.1667, 0.1117], ["Si", 0.6667, 0.5, 0.1117], ["Si", 0.8333, 0.8333, 0.1117], ["Si", 0.6667, 1.0, 0.1117], ["Si", 0.8333, 0.3333, 0.1117], ["Si", 0.0, 0.6667, 0.1117], ["Si", 0.0, 0.1667, 0.1117], ["C", 0.1667, 0.6667, 0.1257], ["C", 0.3333, 0.0, 0.1257], ["C", 0.1667, 0.1667, 0.1257], ["C", 0.3333, 0.5, 0.1257], ["C", 0.5, 0.8333, 0.1257], ["C", 0.5, 0.3333, 0.1257], ["C", 0.6667, 0.6667, 0.1257], ["C", 0.8333, 0.0, 0.1257], ["C", 0.6667, 0.1667, 0.1257], ["C", 0.8333, 0.5, 0.1257], ["C", 0.0, 0.8333, 0.1257], ["C", 0.0, 0.3333, 0.1257], ["Si", 0.1667, 0.6667, 0.1676], ["Si", 0.3333, 0.0, 0.1676], ["Si", 0.1667, 0.1667, 0.1676], ["Si", 0.3333, 0.5, 0.1676], ["Si", 0.5, 0.8333, 0.1676], ["Si", 0.5, 0.3333, 0.1676], ["Si", 0.6667, 0.6667, 0.1676], ["Si", 0.8333, 0.0, 0.1676], ["Si", 0.6667, 0.1667, 0.1676], ["Si", 0.8333, 0.5, 0.1676], ["Si", 0.0, 0.8333, 0.1676], ["Si", 0.0, 0.3333, 0.1676], ["C", 1.0, 0.5, 0.1814], ["C", 0.1667, 0.8333, 0.1814], ["C", 0.0, 0.0, 0.1814], ["C", 0.1667, 0.3333, 0.1814], ["C", 0.3333, 0.6667, 0.1814], ["C", 0.3333, 0.1667, 0.1814], ["C", 0.5, 0.5, 0.1814], ["C", 0.6667, 0.8333, 0.1814], ["C", 0.5, 1.0, 0.1814], ["C", 0.6667, 0.3333, 0.1814], ["C", 0.8333, 0.6667, 0.1814], ["C", 0.8333, 0.1667, 0.1814], ["Si", 1.0, 0.5, 0.2235], ["Si", 0.1667, 0.8333, 0.2235], ["Si", 0.0, 0.0, 0.2235], ["Si", 0.1667, 0.3333, 0.2235], ["Si", 0.3333, 0.6667, 0.2235], ["Si", 0.3333, 0.1667, 0.2235], ["Si", 0.5, 0.5, 0.2235], ["Si", 0.6667, 0.8333, 0.2235], ["Si", 0.5, 1.0, 0.2235], ["Si", 0.6667, 0.3333, 0.2235], ["Si", 0.8333, 0.6667, 0.2235], ["Si", 0.8333, 0.1667, 0.2235], ["C", 0.1667, 0.6667, 0.2375], ["C", 0.3333, 0.0, 0.2375], ["C", 0.1667, 0.1667, 0.2375], ["C", 0.3333, 0.5, 0.2375], ["C", 0.5, 0.8333, 0.2375], ["C", 0.5, 0.3333, 0.2375], ["C", 0.6667, 0.6667, 0.2375], ["C", 0.8333, 0.0, 0.2375], ["C", 0.6667, 0.1667, 0.2375], ["C", 0.8333, 0.5, 0.2375], ["C", 0.0, 0.8333, 0.2375], ["C", 0.0, 0.3333, 0.2375], ["H", 0.1667, 0.6667, 0.2612], ["H", 0.3333, 0.0, 0.2612], ["H", 0.1667, 0.1667, 0.2612], ["H", 0.3333, 0.5, 0.2612], ["H", 0.5, 0.8333, 0.2612], ["H", 0.5, 0.3333, 0.2612], ["H", 0.6667, 0.6667, 0.2612], ["H", 0.8333, 0.0, 0.2612], ["H", 0.6667, 0.1667, 0.2612], ["H", 0.8333, 0.5, 0.2612], ["H", 0.0, 0.8333, 0.2612], ["H", 0.0, 0.3333, 0.2612], ["O", 0.9143, 0.4706, 0.7295], ["O", 0.62, 0.9139, 0.8134], ["Nb", 0.4676, 0.1181, 0.7371], ["Si", 0.6885, 0.9796, 0.7135], ["O", 0.1459, 0.6662, 0.7547], ["Nb", 0.3372, 0.9469, 0.9296], ["O", 0.5248, 0.6716, 0.9108], ["O", 0.7024, 0.6532, 0.8706], ["O", 0.3186, 0.5407, 0.7308], ["O", 0.2028, 0.1088, 0.827], ["O", 0.8219, 0.7197, 0.8198], ["Si", 0.5122, 0.853, 0.6584], ["O", 0.5416, 0.8877, 0.6929], ["O", 0.8587, 0.1769, 0.6436], ["O", 0.8323, 0.0797, 0.6954], ["O", 0.8382, 0.1212, 0.7821], ["O", 0.156, 0.3167, 0.644], ["O", 0.569, 0.4028, 0.6829], ["O", 0.4011, 0.9425, 0.8369], ["Si", 0.2769, 0.8032, 0.7722], ["O", 0.3833, 0.9158, 0.7466], ["O", 0.7122, 0.6026, 0.9267], ["O", 0.3003, 0.7719, 0.915], ["O", 0.0449, 0.5253, 0.6437], ["O", 0.7457, 0.1798, 0.8333], ["Nb", 0.0066, 0.1755, 0.6712], ["O", 0.8098, 0.3542, 0.7894], ["Nb", 0.145, 0.4999, 0.7238], ["Si", 0.7742, 0.062, 0.8162], ["Si", 0.0667, 0.1372, 0.8403], ["O", 0.9433, 0.8442, 0.9167], ["O", 0.043, 0.0273, 0.8701], ["O", 0.1672, 0.8095, 0.6454], ["Nb", 0.5096, 0.6172, 0.8692], ["O", 0.101, 0.1095, 0.6993], ["O", 0.0777, 0.8856, 0.7325], ["O", 0.8662, 0.6536, 0.7709], ["Si", 0.8864, 0.6867, 0.9317], ["Si", 0.0184, 0.2037, 0.7767], ["O", 0.4976, 0.5173, 0.963], ["O", 0.1659, 0.6588, 0.6947], ["O", 0.0734, 0.3547, 0.6951], ["Si", 0.0502, 0.9058, 0.8881], ["O", 0.2115, 0.9655, 0.9026], ["Nb", 0.9635, 0.6803, 0.7385], ["Nb", 0.689, 0.2009, 0.9371], ["O", 0.4383, 0.7345, 0.854], ["O", 0.491, 0.5145, 0.6422], ["Si", 0.1712, 0.1827, 0.9505], ["O", 0.5014, 0.983, 0.6426], ["Si", 0.1947, 0.3406, 0.8918], ["O", 0.3421, 0.7027, 0.6468], ["O", 0.5132, 0.0874, 0.9126], ["O", 0.0564, 0.1, 0.7574], ["Si", 0.1297, 0.0574, 0.7306], ["Si", 0.617, 0.5558, 0.6667], ["Nb", 0.6582, 0.6043, 0.7949], ["O", 0.8072, 0.4945, 0.8492], ["Si", 0.6751, 0.6965, 0.7236], ["O", 0.0293, 0.0369, 0.9635], ["Nb", 0.6919, 0.3242, 0.8274], ["O", 0.0274, 0.3345, 0.7554], ["O", 0.3627, 0.4311, 0.8789], ["O", 0.1847, 0.2207, 0.9158], ["O", 0.7711, 0.6299, 0.6471], ["O", 0.8064, 0.3009, 0.9094], ["O", 0.1942, 0.8429, 0.963], ["O", 0.0129, 0.4908, 0.9651], ["O", 0.713, 0.8609, 0.7308], ["O", 0.4846, 0.135, 0.6939], ["O", 0.9922, 0.6264, 0.92], ["Nb", 0.1455, 0.5911, 0.9338], ["O", 0.158, 0.4557, 0.9088], ["O", 0.4928, 0.0073, 0.9637], ["O", 0.305, 0.1404, 0.7365], ["O", 0.3571, 0.7486, 0.7956], ["O", 0.8125, 0.6748, 0.7149], ["O", 0.1738, 0.3215, 0.966], ["O", 0.6258, 0.4237, 0.7993], ["O", 0.094, 0.2459, 0.8081], ["O", 0.8088, 0.1569, 0.963], ["O", 0.6654, 0.7975, 0.9613], ["O", 0.6703, 0.3316, 0.9635], ["O", 0.0996, 0.275, 0.8627], ["Si", 0.8384, 0.6624, 0.8519], ["Si", 0.5113, 0.2463, 0.667], ["O", 0.5916, 0.65, 0.6918], ["O", 0.6337, 0.8271, 0.6427], ["O", 0.9953, 0.7631, 0.8663], ["O", 0.8872, 0.6853, 0.9672], ["Si", 0.1692, 0.6706, 0.6598], ["Nb", 0.8066, 0.2967, 0.7521], ["Nb", 0.3418, 0.0605, 0.8159], ["O", 0.6038, 0.6148, 0.7547], ["O", 0.5295, 0.5915, 0.824], ["O", 0.2174, 0.8909, 0.792], ["O", 0.6369, 0.3038, 0.7426], ["Si", 0.4528, 0.8323, 0.8249], ["O", 0.6452, 0.2912, 0.6437], ["O", 0.3656, 0.1832, 0.6458], ["O", 0.9968, 0.0193, 0.6452], ["Si", 0.6, 0.6501, 0.9404], ["O", 0.6664, 0.0904, 0.7353], ["O", 0.4656, 0.1376, 0.7838], ["O", 0.3089, 0.1632, 0.9627], ["O", 0.8897, 0.0318, 0.8321], ["O", 0.5082, 0.2255, 0.8411], ["O", 0.2982, 0.641, 0.9633]]}, "definitions": "The barrier for holes is the channel's valence edge less the insulator's, and that for electrons is the insulator's conduction edge less the channel's. By our own rule, the glass's valence edge passes over one filled level for every 20 anions, which in oxides usually puts it 0.2 to 0.7 eV under the highest, and with nitrogen can put it further. Its conduction edge passes over up to as many empty levels that are spread over fewer than ten atoms.", "run_times": ["r²SCAN and HSE06 on the channel's crystal (8 atoms): 8 s on 16 vCPUs (Intel Xeon).", "melt, quench and vibrations of the glass with PET-MAD, 6 runs (112 atoms): 2,250 to 2,415 s each on 4 vCPUs (AMD EPYC).", "r²SCAN relaxation of the glass in the DFT code, 6 runs (112 atoms): 151 to 645 s each on 16 vCPUs (AMD EPYC, Intel Xeon).", "levels of the glass in the DFT code, once with HSE06 and twice with dielectric-dependent PBE0, 6 runs (112 atoms): 336 to 1,456 s each on 16 vCPUs (AMD EPYC, Intel Xeon).", "melt and quench of the insulator on the channel with PET-MAD, 10 runs (276 atoms): 1,371 to 2,962 s each on 16 vCPUs (AMD EPYC).", "r²SCAN relaxation of the stack in the DFT code, 10 runs (372 atoms): 212 to 426 s each on 16 vCPUs (Intel Xeon)."]}